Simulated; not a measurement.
{"formula": "Sc3Fe", "space_group": "Cmcm", "property": "orbital make-up of the electronic states", "method": {"name": "r²SCAN, with Löwdin's projections of the states", "program": "our DFT code", "known_error": "In our tests on 61 crystals, our DFT code and VASP agreed within 0.05 eV on a centre and 1 point on a share nine times in ten, but another choice of orbitals often changes a share by 10 to 60% of itself, and typically moves a centre by 0.1 eV, or by 0.3 for an early metal's d and 0.7 for a metal's p."}, "notes": ["Our DFT code projects the states on free atoms' orbitals, made orthogonal by Löwdin's method, and our own script averages over energy, so counts and shares are approximate.", "A shell's centre is the mean energy of the middle 80% of its filled states, over all its element's atoms, and its marks are the means around their 10% and 90% points. Its count includes its share of the bonds, so a formally empty shell has one too.", "Energies are from the Fermi level, and states are counted down to −12 eV, or −17 for Sc 3d. A shell may have gaps between its marks, so its centre is a mean and needn't be a level. Weight in a distant band can pull a mark far out, and the centre too.", "Densities of states are of both spins, and are converged to about 5%, except beside narrow peaks and in dips. Those at the Fermi level are averaged over about 0.1 eV, so beside a steep edge they take in its tail.", "The rest of the states lies in shells that aren't named, such as most elements' outer s, or in no orbital, as between the atoms. Most metals' empty p shells aren't projected on, so their neighbours' counts and shares take in part of that weight.", "The d shell of Sc is wide enough to take in part of the neighbours' states, so its weight in the filled states and at the Fermi level can be too high.", "The remaining notes are on the crystal's structure and ground state.", "r²SCAN puts the magnetic metals Cr, Fe and Co too low in energy beside many of their compounds, so one that has been made can seem unstable, most of all where that element is among its competing phases.", "r²SCAN can give a metal moments that are too large, or that the real one lacks, and can choose the wrong order."], "caution": "The crystal's structure or ground state is in some doubt; see the notes after the results.", "structure": {"cell": {"a": 3.487, "b": 11.304, "c": 8.444}, "sites": [["Sc", "4c", 0, 0.0673, 0.25], ["Sc", "8f", 0, 0.3581, 0.0613], ["Fe", "4c", 0, 0.7416, 0.25]], "relaxed_in": "r²SCAN", "starting_structure": "a calculated one from the Alexandria database"}, "values": {"filled_shells": {"Sc 3d": {"electrons_per_atom": 1.9, "centre_eV": -1.24, "lower_mark_eV": -2.7, "upper_mark_eV": -0.2}, "Fe 3d": {"electrons_per_atom": 6.9, "centre_eV": -1.95, "lower_mark_eV": -2.8, "upper_mark_eV": -0.6}}, "states_at_the_fermi_level_per_eV_per_atom": 0.74, "mean_states_per_eV_per_atom_in_ranges_from_the_fermi_level": {"−1.5 to 0 eV": 1.16, "−0.3 to 0 eV": 0.84, "0 to 0.3 eV": 0.73, "0 to 1.5 eV": 1.25}, "shares_at_the_fermi_level_percent": {"Sc 3d": 73, "Fe 3d": 9, "the rest": 18}, "states_at_the_fermi_level_per_eV_per_atom_of_its_element": {"Sc 3d": 0.72, "Fe 3d": 0.27}}, "ground_state": {"method": "r²SCAN", "program": "our DFT code", "energy_above_hull_meV_per_atom": 80, "magnetic_order": "antiferromagnetic"}, "notes_on_the_results": {"notes": ["Within 1.5 eV of the Fermi level the density of states, per eV and atom and averaged over about 0.1 eV, is highest (1.71) at −0.75 eV. It stays above half of that from −1.63 to −0.18 eV, which reaches beyond those 1.5 eV. Within 1.5 eV of the Fermi level it is lowest (0.72) at +0.15 eV.", "The remaining notes are on the crystal's structure and ground state.", "Against the structure on which the magnetic orders were first compared, the lowest one's relaxation strains the crystal by up to 3.0%."]}, "run_times": {"this_property": ["Our DFT code, r²SCAN single point with density of states (8 atoms, 605 k-points, 3,200-point k-mesh for the density of states, spin-polarised): 2.4 min on 16 vCPUs (AMD EPYC)."]}}